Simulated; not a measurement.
{"formula": "Sr5Pu3O12", "space_group": "Amm2", "property": "Bader charges", "method": {"name": "r²SCAN+U (U = 1 eV on Pu), with Bader's analysis of the density", "program": "our DFT code", "known_error": "In our tests on over 100 crystals, our DFT code's and VASP's mean charges of an element differed by 0.01 e in the median, and by about 0.3 e at most, in perchlorates, where our DFT code's match a calculation with all the electrons."}, "notes": ["Sites are numbered by element in the order of the structure's list, and are given only where an element's atoms differ by 0.05 e or more.", "A Bader charge is not an oxidation state: in a salt it's usually smaller, and in an alloy it also counts how the atoms share the space.", "Our own script averages the atoms' charges, and gives any maximum of the density on a bond between two like atoms of a non-metal or metalloid to those atoms.", "The values leave out spin–orbit coupling.", "The remaining notes are on the crystal's structure and ground state.", "With spin–orbit coupling a gap in r²SCAN+U is usually too narrow, so it needn't be nearer the real one than the gap without.", "r²SCAN+U can choose the wrong magnetic order, or give one to a crystal that really has none.", "With a U, an order of the f orbitals can distort a crystal far more than it really does."], "caution": "The crystal's structure or ground state is in some doubt; see the notes after the results.", "structure": {"cell": {"a": 3.58, "b": 17.585, "c": 10.051}, "sites": [["Sr", "2a", 0, 0, 0], ["Sr", "4d", 0, 0.1396, 0.4251], ["Sr", "4d", 0, 0.1655, 0.7753], ["Pu", "2b", 0.5, 0, 0.6247], ["Pu", "4e", 0.5, 0.1712, 0.1072], ["O", "2a", 0, 0, 0.4854], ["O", "2a", 0, 0, 0.7611], ["O", "4d", 0, 0.1047, 0.1765], ["O", "4d", 0, 0.2327, 0.0336], ["O", "4e", 0.5, 0.1048, 0.9418], ["O", "4e", 0.5, 0.1247, 0.6058], ["O", "4e", 0.5, 0.2228, 0.2869]], "relaxed_in": "r²SCAN+U (U = 1 eV on Pu)", "starting_structure": "a guess, made by putting other elements into another crystal's structure, and relaxing or resizing it with learned potentials"}, "values": {"mean_charges_e": {"Sr": 1.6, "Pu": 2.46, "O": -1.28}, "charges_of_unlike_sites_e": {"Pu1": 2.35, "Pu2": 2.52, "O1": -1.34, "O2": -1.34, "O3": -1.26, "O4": -1.26, "O5": -1.23, "O6": -1.39, "O7": -1.22}, "mean_basin_volumes_Å3": {"Sr": 16.8, "Pu": 15.7, "O": 15.3}}, "ground_state": {"method": "r²SCAN+U", "program": "our DFT code", "energy_above_hull_meV_per_atom": 3, "magnetic_order": "ferromagnetic", "kind_of_order_is_decided_in_this_method": false}, "notes_on_the_results": {"notes": ["The remaining notes are on the crystal's structure and ground state.", "The crystal's relaxation began in space group P-62m with 20 atoms in the primitive cell, and didn't keep that symmetry.", "The ground state's moments on plutonium are the spins alone, without the orbital moments that spin–orbit coupling brings. The real moments on plutonium, and their order, may be quite different, or they may vanish.", "The magnetic order is undecided, since the states that were compared may fill their orbitals differently."]}, "run_times": {"this_property": ["Our DFT code, r²SCAN+U single point with Bader charges (20 atoms, 144 k-points, spin-polarised): 1.9 min on 16 vCPUs (Intel Xeon)."]}}